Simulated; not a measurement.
{"formula": "Y2Pt3GeSi4", "space_group": "P-4m2", "property": "band gap", "method": {"name": "HSE06, without phonons or spin–orbit coupling", "program": "dft", "known_error": "In our tests HSE06 closed several narrow gaps, of up to 0.3 eV, and an optical one of 0.75 eV. A zero can also be false where the real crystal has a lower symmetry."}, "values": {"band_gap_eV": 0.0, "band_gap_with_spin_orbit_eV": null}, "structure": {"cell": {"a": 4.226, "c": 9.751}, "sites": [["Y", "2g", 0, 0.5, 0.2537], ["Pt", "1a", 0, 0, 0], ["Pt", "2g", 0, 0.5, 0.6221], ["Ge", "1b", 0.5, 0.5, 0], ["Si", "1c", 0.5, 0.5, 0.5], ["Si", "1d", 0, 0, 0.5], ["Si", "2g", 0, 0.5, 0.8631]], "relaxed_in": "r²SCAN", "starting_structure": "a calculated one from the Alexandria database"}, "ground_state": {"method": "r²SCAN", "program": "dft", "energy_above_hull_meV_per_atom": 49, "band_gap_eV": 0.0, "band_gap_with_spin_orbit_eV": 0.0, "magnetic_order": "none"}, "notes_on_the_results": {"notes": ["HSE06 with spin–orbit coupling wasn't run, since so plain a metal would have no gap with it either."]}, "run_times": {"this_property": ["HSE06 single point with band energies (10 atoms, 147 k-points, bands at 7 k-points): 34 s on 16 vCPUs (AMD EPYC)."]}}